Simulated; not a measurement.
{"formula": "Zn2Mn9O13", "space_group": "P-1", "property": "electric field gradients and quadrupole couplings", "method": {"name": "r²SCAN+U (U = 1.7 eV on Mn)", "program": "dft", "known_error": "In our tests on 74 crystals, none a known magnet or with a U, 83 quadrupole couplings lay typically 10% from the measured ones, but small ones can be far off, and in four salts with nearly degenerate d orbitals Fe's Mössbauer splittings were mostly 1.6 to 3 times too large."}, "notes": ["The gradients are for atoms at rest. Vzz is the tensor's principal value of largest size. A coupling is the size of eQVzz/h, for the isotope's tabulated quadrupole moment Q (Stone, IAEA, INDC(NDS)-0833, 2021). A site's number counts its element's sites in the structure's order.", "The gradients are those of the magnetic state, whose order, uneven filling of the orbitals or slight distortion can give a site a gradient or an asymmetry that the structure's symmetry forbids. Where it makes a site's atoms differ, the largest is given. An NQR line leaves out the hyperfine field of that order, which would split it.", "The remaining notes are on the crystal's structure and ground state.", "In our tests on oxides, the gap in r²SCAN with a U missed measured ones by 0.5 eV on average, and was about as often too wide as too narrow.", "r²SCAN+U can choose the wrong magnetic order, or give one to a crystal that really has none."], "caution": "Some of these results are doubtful; see the notes after them.", "values": {"sites": {"Zn": {"Vzz_1e21_V_per_m2": -1.81, "asymmetry": 0.81, "isotope": "67Zn", "quadrupole_coupling_size_MHz": 5.35, "highest_NQR_line_MHz": 1.46}, "Mn1": {"Vzz_1e21_V_per_m2": 3.91, "asymmetry": 0.29, "Vzz_axis": "at 89° to its shortest bond (to O)", "isotope": "55Mn", "quadrupole_coupling_size_MHz": 31.2, "highest_NQR_line_MHz": 9.21}, "Mn2": {"Vzz_1e21_V_per_m2": 3.17, "asymmetry": 0.27, "Vzz_axis": "at 85° to its shortest bond (to O)", "isotope": "55Mn", "quadrupole_coupling_size_MHz": 25.3, "highest_NQR_line_MHz": 7.49}, "Mn3": {"Vzz_1e21_V_per_m2": 3.39, "asymmetry": 0.45, "Vzz_axis": "at 74° to its shortest bond (to O)", "isotope": "55Mn", "quadrupole_coupling_size_MHz": 27.1, "highest_NQR_line_MHz": 7.83}, "Mn4": {"Vzz_1e21_V_per_m2": -4.32, "asymmetry": 0.64, "Vzz_axis": "at 43° to its shortest bond (to O)", "isotope": "55Mn", "quadrupole_coupling_size_MHz": 34.5, "highest_NQR_line_MHz": 9.68}, "Mn5": {"Vzz_1e21_V_per_m2": -4.29, "asymmetry": 0.98, "isotope": "55Mn", "quadrupole_coupling_size_MHz": 34.3, "highest_NQR_line_MHz": 9.09}, "O1": {"Vzz_1e21_V_per_m2": 5.24, "asymmetry": 0.6, "isotope": "17O", "quadrupole_coupling_size_MHz": 3.25, "highest_NQR_line_MHz": 0.917}, "O2": {"Vzz_1e21_V_per_m2": -2.91, "asymmetry": 0.95, "isotope": "17O", "quadrupole_coupling_size_MHz": 1.8, "highest_NQR_line_MHz": 0.481}, "O3": {"Vzz_1e21_V_per_m2": -2.34, "asymmetry": 0.75, "isotope": "17O", "quadrupole_coupling_size_MHz": 1.45, "highest_NQR_line_MHz": 0.399}, "O4": {"Vzz_1e21_V_per_m2": -1.49, "asymmetry": 0.98, "isotope": "17O", "quadrupole_coupling_size_MHz": 0.922, "highest_NQR_line_MHz": 0.245}, "O5": {"Vzz_1e21_V_per_m2": -2.94, "asymmetry": 0.8, "isotope": "17O", "quadrupole_coupling_size_MHz": 1.82, "highest_NQR_line_MHz": 0.498}, "O6": {"Vzz_1e21_V_per_m2": 4.6, "asymmetry": 0.95, "isotope": "17O", "quadrupole_coupling_size_MHz": 2.85, "highest_NQR_line_MHz": 0.759}, "O7": {"Vzz_1e21_V_per_m2": -3.06, "asymmetry": 0.6, "isotope": "17O", "quadrupole_coupling_size_MHz": 1.89, "highest_NQR_line_MHz": 0.535}}}, "structure": {"cell": {"a": 3.209, "b": 4.966, "c": 17.709, "alpha": 97.74, "beta": 94.74, "gamma": 93.18}, "sites": [["Zn", "2i", -0.1973, 0.5216, 0.2735], ["Mn", "1a", 0, 0, 0], ["Mn", "2i", 0.2013, 0.302, 0.5391], ["Mn", "2i", 0.3578, 0.5281, 0.9148], ["Mn", "2i", 0.2592, -0.0169, 0.1829], ["Mn", "2i", 0.324, 0.0856, 0.3677], ["O", "1f", 0.5, 0, 0.5], ["O", "2i", 0.2008, 0.1837, 0.6381], ["O", "2i", 0.2658, 0.279, 0.8164], ["O", "2i", 0.094, 0.2187, 0.1003], ["O", "2i", 0.1847, 0.4271, 0.4403], ["O", "2i", 0.3886, 0.7374, 0.0241], ["O", "2i", 0.2822, 0.2884, 0.2741]], "relaxed_in": "r²SCAN+U (U = 1.7 eV on Mn)", "starting_structure": "a calculated one from the Materials Project"}, "ground_state": {"method": "r²SCAN+U", "program": "dft", "energy_above_hull_meV_per_atom": 35, "magnetic_order": "antiferromagnetic"}, "notes_on_the_results": {"notes": ["By Löwdin's projections, Mn1's d orbitals hold 5.07 electrons, and dxy + dx²−y² − (dxz + dyz)/2 − dz² is −0.30, with z along the axis of Vzz; Mn4's d orbitals hold 5.27 electrons, and dxy + dx²−y² − (dxz + dyz)/2 − dz² is −0.03, with z along the axis of Vzz; Mn5's d orbitals hold 5.25 electrons, and dxy + dx²−y² − (dxz + dyz)/2 − dz² is −0.02, with z along the axis of Vzz. These counts move charge from anions to cations, so they compare only between sites with like neighbours, and to about 0.03 electron. A positive imbalance makes Vzz more positive, but uneven p orbitals, which aren't counted, often outweigh it.", "Where the asymmetry is near 1, Vzz's sign and axis say little.", "The remaining notes are on the crystal's structure and ground state.", "The crystal's relaxation moved far from the starting structure.", "The electrons with a U may settle in several states, and this is the lowest that a search found in this cell."]}, "run_times": {"this_property": ["r²SCAN+U single point with electric field gradients (48 atoms, 72 k-points, spin-polarised): 2.1 min on 16 vCPUs (AMD EPYC).", "r²SCAN+U single point (48 atoms, 72 k-points, spin-polarised): 4.3 min on 16 vCPUs (AMD EPYC).", "Together these used 1.7 vCPU-hours."]}}